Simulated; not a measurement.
{"formula": "Ba9Sb3N2", "space_group": "P-3m1", "property": "magnetic ground state among collinear orders", "method": {"name": "r²SCAN+rVV10", "program": "dft", "known_error": "On metals with no moment on V to Ni or in an f shell in our tests, it told rightly whether a magnet has a net moment or is an antiferromagnet in 4 of 7, gave moments to 7 of 18 that have no magnetic order, and made weak magnets' moments several times too large. Its competing phases and elements may have used any of our builds. Put on one zero, their energies agreed within 0.13 meV per atom in nine of ten, but about one magnetic run in fifty ended in another state."}, "notes": ["The moments are spins alone, and a site's is that within a sphere whose radius is about 0.4 of its atom's shortest bond.", "The values with spin–orbit coupling rest on a further run, with no atom moved and the spins started along c. All the others leave it out.", "The polarisation is averaged over about 0.1 eV.", "r²SCAN+rVV10 can give a metal moments that are too large, or that the real one lacks, and can choose the wrong order."], "caution": "Some of these results are doubtful; see the notes after them.", "values": {"magnetic_order": "ferromagnetic", "kind_of_order_is_decided_in_this_method": true, "net_moment_μB_per_formula_unit": 1.03, "magnetisation_T": 0.025, "site_moments_μB": {"N": 0.03}, "spin_polarisation_at_fermi_level_percent": 4, "with_spin_orbit": {"net_spin_moment_μB_per_formula_unit": 1.0}, "without_it_on_the_same_k_points": {"net_spin_moment_μB_per_formula_unit": 1.0}, "list_of_orders": [{"order": "parallel spins", "energy_meV_per_magnetic_atom": 0}, {"order": "no moments", "energy_meV_per_magnetic_atom": 35}]}, "structure": {"cell": {"a": 7.699, "c": 9.483}, "sites": [["Ba", "3e", 0.5, 0, 0], ["Ba", "6i", 0.1711, 0.8289, 0.3254], ["Sb", "1a", 0, 0, 0], ["Sb", "2d", "1/3", "2/3", 0.6672], ["N", "2d", "1/3", "2/3", 0.1819]], "relaxed_in": "r²SCAN+rVV10", "starting_structure": "a calculated one from the Alexandria database"}, "ground_state": {"method": "r²SCAN+rVV10", "program": "dft", "energy_above_hull_meV_per_atom": 61}, "notes_on_the_results": {"notes": ["By their coarse meshes of k-points, the list's energies can be several meV off.", "This is the lowest state found from eight collinear starts. The list's distances and energies, per magnetic atom, are from rougher runs with fewer k-points, on the structure relaxed from parallel spins. With the two compared states relaxed and with the full k-points, the best other state lies 32 meV per magnetic atom higher. Most of the moment lies outside the spheres of the atoms that count as magnetic, so these energies aren't couplings between those atoms' spins. The atoms that count as magnetic here are 2/3 of the Ba and all of the N."]}}